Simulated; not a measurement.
{"formula": "Au0.492Ag0.508", "space_group": "Fm-3m", "property": "random alloy", "of": {"alloy": "Au1-xAgx", "x": 0.508}, "method": {"name": "r²SCAN on a special quasirandom cell of 63 atoms, at 0 K and without the entropy of mixing", "program": "The DFT code, and icet 4.0 for the arrangement", "known_error": "In our tests on six alloys of two metals, the mixing energy missed the measured or fitted one by 17 meV per atom on average, and by 48 in Cu–Au."}, "notes": ["Neither end member was found to have moments, and the cell was calculated without spin.", "The distances are means over each shared site's 12 nearest atoms.", "The formation energy is relative to fcc Ag and fcc Au.", "Our list of phases has no other structure of this formula, so none was compared."], "structure": {"cell": {"a": 4.113}, "sites": [[{"Au": 0.492, "Ag": 0.508}, "4a", 0, 0, 0]], "relaxed_in": "r²SCAN", "starting_structure": "one between the relaxed Au and Ag, both begun in the structure of Au, which is a measured one from the Crystallography Open Database"}, "values": {"mixing_energy_meV_per_atom": -58.8, "interaction_parameter_eV_per_shared_site": -0.235, "formation_energy_eV_per_atom": -0.057, "density_g_per_cm3": 14.48, "volume_Å3_per_atom": 17.39, "volume_above_vegards_law_percent": -0.1, "mean_nearest_neighbour_distances_Å": {"Au–Au": 2.91, "Au–Ag": 2.91, "Ag–Ag": 2.91}}, "ground_state": {"method": "r²SCAN", "program": "dft", "energy_above_hull_meV_per_atom": 21}, "notes_on_the_results": {"notes": ["Among measured and predicted phases the hull is of AgAu (P4/mmm) and Ag4Au3 (Immm), and lies 80 meV per atom below the end members in this structure, from which the mixing energy is taken.", "The mixing energy takes the end members on the cell's own k-points, and would be −61.3 meV per atom with them on their usual meshes. In our tests on small cells of metals, the k-points left errors of up to 4 meV per atom in the mixing energy.", "The structure is the supercell's average, in Au's symmetry, and the atoms lie up to 0.04 Å from its sites. A learned potential took the relaxation's first steps, and DFT finished it."]}, "run_times": {"this_property": ["r²SCAN single point, 9 runs (1 atom): from 1 s (14×14×14 k-mesh, light settings) to 35 s (6,300 k-points) on 4 vCPUs, summing to 72 s.", "r²SCAN single point (63 atoms, 100 k-points): 34 min on 16 vCPUs (AMD EPYC).", "r²SCAN relaxation, 6 runs (1 atom): from 2 s (2,000 k-points, 2 steps) to 10 s (23×23×23 k-mesh, 4 steps) on 4 vCPUs, summing to 36 s.", "r²SCAN relaxation (63 atoms, 48 k-points, 5 steps): 53 min on 16 vCPUs (AMD EPYC).", "r²SCAN single point with band energies, 2 runs (1 atom, 14×14×14 k-mesh): 2 s (bands at 332 k-points) and 2 s (bands at 376 k-points) on 4 vCPUs.", "r²SCAN single point with density of states (1 atom, 20×20×20 k-mesh): 2 s on 4 vCPUs (Intel Xeon).", "r²SCAN+SOC single point with density of states (1 atom, 20×20×20 k-mesh): 10 s on 4 vCPUs (Intel Xeon).", "The learned potential PET-MAD, first guess at the structure, which DFT may not use (1 atom): 10 s on 4 vCPUs (AMD EPYC).", "The learned potential PET-MAD, relaxations of the shaken end members, with the choice of their supercell (63 atoms): 39 s on 4 vCPUs (AMD EPYC).", "icet and the learned potential PET-MAD, search for a special quasirandom structure, and its relaxation to start DFT from (63 atoms): 26 s on 4 vCPUs (AMD EPYC).", "Together these used 23 vCPU-hours.", "Of these, the runs added for a random alloy's supercell used 23 vCPU-hours.", "Its runs, timed or not, include those on its pure end members."]}}